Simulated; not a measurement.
{"material": "amorphous Ta₅₉La₄₁ oxide", "family": "amorphous high-κ oxides", "design": {"base": "Ta", "second": "La", "second_percent": 41, "third": null, "third_percent": 0, "fourth": null, "fourth_percent": 0, "nitrogen": 0}, "nominal_atomic_percent": {"La": 13.27, "O": 67.64, "Ta": 19.09}, "method": "One cell of this glass, which learned potentials quenched from the melt and DFT then relaxed. One cell's values scatter about the glass's. Springs kept the hot anions from pairing. So fast a quench leaves more disorder than a real glass has, and the composition may really crystallise or unmix. VASP then calculated the cells in r²SCAN+rVV10 at one k-point, without spin. A cell counts as relaxed if no force is over 0.15 eV/Å. A learned potential proposes how the ions follow a strain or a field, and directions in which it slides are pinned. That can leave one cell's modulus a fifth too high. The moduli are Voigt's averages, an upper bound. Neighbours are counted within 1.32 times the cation's usual distance to its three nearest anions, and their means are over the cations. The mean bond length averages each kind of bond's median. The formation energy is from the elements' crystals and molecules, whose runs had their own cutoff and k-meshes, with no correction. The electrons' responses are plain r²SCAN's. The spectrum is of independent electrons on a finer mesh, with the empty bands raised by HSE06's shift. Tauc's line is fitted where α is 30,000 to 200,000 per cm, and no gap is given where it ends well below the cells' lowest transitions. The index is at 633 nm, from ε∞ in a finite field, with that spectrum's dispersion.", "check_against_measurements": {"summary": "Against measurements on dense films and bulk glasses of oxides and oxynitrides, this method's mean error, and its root-mean-square error in a change, were: density 1% low and 5% (45 cases); Young's modulus 18% low and 21% (29 cases); index 1% high and 3% (34 cases); dielectric constant κ 3% low and 37% (76 cases); Tauc gap 13% low and 23% (31 cases, and 1 with no value). Over amorphous materials of all sorts, they were 1% high and 2% for 50 bond lengths, and 1% high and 13% for 53 coordination numbers. No formation energy or thermal conductivity was compared.", "properties": {"density": {"bar": "met", "least_change_taken_as_resolved": "12%"}, "Young's modulus": {"bar": "missed, with an error in a change of 21% (23% among films), against a bar of 11% and 64% for predicting no change", "least_change_taken_as_resolved": "26%"}, "refractive index": {"bar": "missed, with an error in a change of 4.1% among films, against a bar of 3.5% and 19% for predicting no change", "least_change_taken_as_resolved": "7%"}, "dielectric constant κ": {"bar": "missed, with an error in a change of 37% (45% among films), against a bar of 15% and 90% for predicting no change", "least_change_taken_as_resolved": "57%"}, "Tauc gap": {"bar": "missed, with an error in a change of 23%, against a bar of 9% and 39% for predicting no change", "least_change_taken_as_resolved": "26%"}, "mean bond length": {"bar": "missed, with an error in a change of 2.7% among films, against a bar of 2% and 22% for predicting no change", "least_change_taken_as_resolved": "4%"}, "mean coordination number": {"bar": "missed, with an error in a change of 13% (15% among films), against a bar of 10% and 69% for predicting no change", "least_change_taken_as_resolved": "17%"}}}, "known_limit": "In the comparison with measurements, five of nine films with much La or Zr had a calculated κ of 1.6 to 1.8 times the measured one, though two of LaLuO₃ had a third too little. So a rise in κ that comes from adding either may not be real.", "atoms_in_the_cell": {"La": 13, "O": 67, "Ta": 19}, "density_g_per_cm3": 7.156, "youngs_modulus_gpa": 67.712, "mean_coordination": 6.188, "mean_bond_length_angstrom": 2.213, "formation_energy_ev_per_atom": -3.357, "static_dielectric_constant": 18.08, "refractive_index": 2.039, "tauc_gap_ev": 4.994, "bulk_modulus_gpa": 69.889, "shear_modulus_gpa": 25.294, "electronic_dielectric_constant": 4.015, "hse06_gap_between_levels_at_gamma_ev": 4.641, "failures": [], "structure_from_the_learned_potential": {"cubic_cell_side_angstrom": 11.389, "positions_angstrom": {"La": [[7.27, 5.325, 5.269], [2.016, 5.879, 1.458], [5.847, 10.685, 10.291], [7.951, 2.56, 11.174], [2.423, 10.286, 5.905], [5.829, 5.799, 1.118], [4.381, 11.176, 2.669], [0.34, 7.525, 8.589], [0.382, 3.076, 9.44], [5.639, 1.393, 5.867], [11.191, 4.998, 5.837], [10.04, 9.184, 5.537], [10.612, 2.684, 2.296]], "O": [[6.858, 3.134, 4.868], [10.212, 2.556, 4.615], [0.56, 10.07, 0.977], [3.527, 1.535, 4.756], [3.988, 2.925, 7.533], [8.968, 6.17, 0.861], [5.125, 8.302, 7.072], [10.016, 3.534, 11.154], [4.495, 3.494, 3.034], [0.889, 8.856, 4.882], [3.532, 1.547, 1.381], [3.635, 10.326, 0.175], [10.607, 10.275, 3.418], [6.857, 6.289, 7.557], [2.018, 3.633, 5.741], [2.702, 2.597, 10.181], [0.934, 4.614, 11.102], [6.009, 1.189, 3.447], [10.247, 5.523, 9.341], [7.437, 8.612, 6.027], [7.348, 10.129, 8.21], [6.247, 9.449, 3.415], [0.244, 0.701, 10.556], [0.202, 7.115, 11.138], [8.447, 7.998, 2.999], [9.471, 5.614, 4.196], [10.038, 10.279, 9.72], [2.231, 10.575, 3.464], [1.42, 4.996, 8.02], [5.931, 3.18, 0.866], [0.637, 0.531, 5.711], [4.548, 0.099, 8.167], [8.901, 4.672, 7.017], [8.184, 2.749, 2.161], [7.903, 0.54, 10.042], [0.082, 9.815, 7.457], [5.721, 8.342, 9.436], [2.192, 8.338, 1.754], [10.991, 5.11, 1.91], [2.573, 8.438, 7.823], [9.696, 0.925, 0.969], [5.017, 1.694, 10.198], [2.37, 5.201, 3.677], [8.584, 7.591, 8.804], [6.456, 10.778, 1.131], [1.508, 2.727, 2.887], [7.561, 4.589, 9.815], [10.639, 7.107, 6.682], [1.275, 9.642, 9.842], [9.208, 0.022, 6.288], [11.229, 7.599, 2.792], [5.735, 6.939, 4.63], [4.048, 5.856, 8.33], [6.508, 8.047, 0.767], [4.872, 10.568, 5.38], [10.329, 1.038, 8.285], [3.15, 7.759, 10.434], [2.456, 6.321, 5.978], [4.165, 6.556, 2.524], [3.722, 8.338, 4.729], [6.818, 4.969, 2.932], [9.002, 9.613, 0.827], [1.872, 0.783, 8.311], [3.771, 4.649, 0.406], [7.417, 1.614, 7.596], [4.451, 4.861, 5.485], [11.132, 3.028, 7.099]], "Ta": [[2.975, 4.795, 6.957], [0.349, 11.044, 8.893], [7.021, 8.216, 7.911], [10.356, 10.814, 0.174], [2.879, 3.158, 4.009], [10.615, 5.484, 11.298], [3.613, 1.592, 8.752], [2.253, 9.156, 0.063], [4.011, 7.661, 8.637], [3.796, 6.382, 4.396], [8.475, 0.31, 8.222], [9.687, 6.588, 2.62], [0.794, 9.411, 3.063], [6.497, 2.996, 2.987], [4.106, 2.797, 0.228], [10.576, 1.514, 6.101], [8.438, 5.576, 8.553], [7.387, 9.23, 1.787], [5.615, 8.819, 5.111]]}}, "structure_relaxed_by_dft": {"cubic_cell_side_angstrom": 11.359, "positions_angstrom": {"La": [[7.267, 5.337, 5.267], [2.005, 5.876, 1.433], [5.835, 10.635, 10.27], [7.914, 2.534, 11.154], [2.41, 10.268, 5.885], [5.821, 5.799, 1.091], [4.378, 11.139, 2.684], [0.315, 7.506, 8.565], [0.396, 3.07, 9.427], [5.639, 1.4, 5.865], [11.173, 4.973, 5.817], [9.99, 9.16, 5.501], [10.576, 2.672, 2.285]], "O": [[6.836, 3.148, 4.877], [10.196, 2.606, 4.606], [0.556, 10.041, 0.97], [3.521, 1.521, 4.739], [4.011, 2.919, 7.505], [8.925, 6.159, 0.85], [5.119, 8.268, 7.049], [9.987, 3.519, 11.115], [4.492, 3.506, 3.038], [0.889, 8.818, 4.86], [3.511, 1.546, 1.41], [3.642, 10.305, 0.163], [10.559, 10.251, 3.402], [6.829, 6.255, 7.546], [2.02, 3.609, 5.725], [2.703, 2.574, 10.161], [0.932, 4.6, 11.096], [6.011, 1.193, 3.452], [10.227, 5.49, 9.309], [7.425, 8.572, 6.003], [7.351, 10.089, 8.19], [6.228, 9.426, 3.402], [0.243, 0.704, 10.512], [0.192, 7.102, 11.098], [8.434, 8.003, 3.017], [9.449, 5.613, 4.212], [10.007, 10.25, 9.658], [2.214, 10.571, 3.45], [1.422, 4.987, 7.993], [5.925, 3.178, 0.894], [0.632, 0.54, 5.69], [4.561, 0.077, 8.164], [8.872, 4.626, 7.001], [8.173, 2.74, 2.168], [7.909, 0.513, 10.042], [0.071, 9.786, 7.413], [5.698, 8.317, 9.412], [2.182, 8.327, 1.76], [10.942, 5.097, 1.909], [2.561, 8.432, 7.792], [9.659, 0.919, 0.962], [5.03, 1.689, 10.198], [2.343, 5.182, 3.663], [8.565, 7.545, 8.799], [6.453, 10.782, 1.132], [1.485, 2.71, 2.878], [7.52, 4.56, 9.817], [10.577, 7.088, 6.657], [1.275, 9.627, 9.806], [9.159, 0.041, 6.259], [11.191, 7.578, 2.776], [5.709, 6.919, 4.603], [4.049, 5.822, 8.327], [6.484, 8.05, 0.75], [4.864, 10.548, 5.37], [10.311, 1.039, 8.242], [3.125, 7.722, 10.409], [2.462, 6.307, 5.954], [4.149, 6.544, 2.492], [3.707, 8.325, 4.7], [6.834, 4.978, 2.913], [8.987, 9.573, 0.806], [1.891, 0.78, 8.28], [3.768, 4.646, 0.389], [7.374, 1.613, 7.62], [4.443, 4.848, 5.472], [11.111, 3.023, 7.094]], "Ta": [[2.994, 4.775, 6.949], [0.36, 11.021, 8.836], [7.006, 8.189, 7.902], [10.324, 10.787, 0.152], [2.861, 3.142, 3.997], [10.559, 5.468, 11.268], [3.633, 1.586, 8.738], [2.245, 9.136, 0.056], [3.991, 7.639, 8.611], [3.781, 6.367, 4.376], [8.461, 0.302, 8.213], [9.646, 6.567, 2.622], [0.791, 9.385, 3.046], [6.481, 3.004, 2.986], [4.095, 2.787, 0.244], [10.537, 1.523, 6.083], [8.401, 5.536, 8.536], [7.375, 9.222, 1.785], [5.601, 8.794, 5.102]]}}, "run_times": ["melt and quench on the learned potential PET-MAD-S 1.6, 6 runs (98 to 99 atoms): 5,166 to 6,455 s each on 4 vCPUs (Intel Xeon).", "r²SCAN+rVV10 relaxation in VASP, 6 runs (98 to 99 atoms): 537 to 20,572 s each on 16 vCPUs (AMD EPYC, Intel Xeon).", "r²SCAN response to a field in VASP, 4 runs (99 atoms): 1,926 to 4,136 s each on 16 vCPUs (AMD EPYC).", "r²SCAN+rVV10 force constants in VASP, 4 runs (99 atoms): 919 to 2,140 s each on 16 vCPUs (AMD EPYC, Intel Xeon).", "r²SCAN+rVV10 elastic constants in VASP, 6 runs (98 to 99 atoms): 1,177 to 3,956 s each on 16 vCPUs (AMD EPYC, Intel Xeon).", "HSE06 levels in VASP, 4 runs (99 atoms): 327 to 465 s each on 16 vCPUs (AMD EPYC).", "r²SCAN optical spectrum in VASP, 4 runs (99 atoms): 550 to 1,857 s each on 16 vCPUs (AMD EPYC, Intel Xeon)."]}